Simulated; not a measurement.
{"formula": "C34H28N4", "space_group": "C2/m", "property": "orbital make-up of the electronic states", "method": {"name": "r²SCAN+rVV10, with Löwdin's projections of the states", "program": "our DFT code", "known_error": "In our tests on 61 crystals, our DFT code and VASP agreed within 0.05 eV on a centre and 1 point on a share nine times in ten, but another choice of orbitals often changes a share by 10 to 60% of itself, and typically moves a centre by 0.1 eV, or by 0.3 for an early metal's d and 0.7 for a metal's p."}, "notes": ["Our DFT code projects the states on free atoms' orbitals, made orthogonal by Löwdin's method, and our own script averages over energy, so counts and shares are approximate.", "A shell's centre is the mean energy of the middle 80% of its filled states, over all its element's atoms, and its marks are the means around their 10% and 90% points. Its count includes its share of the bonds, so a formally empty shell has one too.", "What a shell has below the lowest energy that is counted, as in the 2s bands of N, O and F, is left out, so its count can be short.", "Energies are from the valence-band top, and states are counted down to −12 eV. A shell may have gaps between its marks, so its centre is a mean and needn't be a level. Weight in a distant band can pull a mark far out, and the centre too.", "The shares of the highest filled and the lowest empty state are means over any states that are degenerate with them. Those within 0.3 eV can differ, since a flatter band nearby can outweigh that state.", "The rest of the states lies in shells that aren't named, such as most elements' outer s, or in no orbital, as between the atoms."], "caution": "The crystal's structure or ground state is in some doubt; see the notes after the results.", "structure": {"cell": {"a": 19.149, "b": 6.62, "c": 12.588, "beta": 127.31}, "sites": [["C", "4i", 0.0144, 0, 0.4031], ["C", "4i", 0.0708, 0, 0.6355], ["C", "4i", 0.0854, 0, 0.5383], ["C", "4i", 0.1245, 0, 0.2457], ["C", "4i", 0.1431, 0, 0.7736], ["C", "4i", 0.1679, 0, 0.1761], ["C", "4i", 0.1725, 0, 0.5781], ["C", "4i", 0.268, 0, 0.2763], ["C", "4i", 0.312, 0, 0.4141], ["C", "4i", 0.3177, 0, 0.2288], ["C", "4i", 0.4039, 0, 0.5048], ["C", "4i", 0.4094, 0, 0.315], ["C", "4i", 0.4497, 0, 0.6465], ["C", "4i", 0.4536, 0, 0.4553], ["C", "4i", 0.4609, 0, 0.2672], ["C", "8j", 0.138, 0.8105, 0.0879], ["H", "4i", 0.0254, 0, 0.3285], ["H", "4i", 0.0532, 0, 0.1699], ["H", "4i", 0.2759, 0, 0.4548], ["H", "4i", 0.2852, 0, 0.1222], ["H", "4i", 0.411, 0, 0.6833], ["H", "4i", 0.4266, 0, 0.16], ["H", "8j", 0.0664, 0.1895, 0.0141], ["H", "8j", 0.1426, 0.1343, 0.308], ["H", "8j", 0.1573, 0.3262, 0.1482], ["H", "8j", 0.1663, 0.1957, 0.0345], ["N", "4i", 0.2018, 0, 0.8858], ["N", "4i", 0.2435, 0, 0.6113]], "relaxed_in": "r²SCAN+rVV10", "starting_structure": "a measured one from the Crystallography Open Database"}, "values": {"filled_shells": {"C 2p": {"electrons_per_atom": 2.8, "centre_eV": -5.13, "lower_mark_eV": -9.5, "upper_mark_eV": -2.0}, "H 1s": {"electrons_per_atom": 0.7, "centre_eV": -5.2, "lower_mark_eV": -9.0, "upper_mark_eV": -2.9}, "N 2p": {"electrons_per_atom": 3.4, "centre_eV": -4.38, "lower_mark_eV": -5.4, "upper_mark_eV": -3.1}}, "shares_within_0.3_eV_of_the_valence_band_top_percent": {"C 2p": 98, "N 2p": 1, "the rest": 1}, "shares_within_0.3_eV_of_the_conduction_band_bottom_percent": {"C 2p": 69, "N 2p": 29, "the rest": 2}, "shares_of_the_highest_filled_state_percent": {"C 2p": 97, "N 2p": 2, "the rest": 1}, "shares_of_the_lowest_empty_state_percent": {"C 2p": 69, "N 2p": 29, "the rest": 2}}, "ground_state": {"method": "r²SCAN+rVV10", "program": "our DFT code", "energy_above_hull_meV_per_atom": 189, "magnetic_order": "none"}, "notes_on_the_results": {"notes": ["The remaining notes are on the crystal's structure and ground state.", "Its volume ends 6% smaller than in the measured structure from which it began. The calculation leaves out thermal and zero-point expansion.", "In our tests on crystals of molecules, so narrow a gap in r²SCAN+rVV10 was typically 25 to 40% narrower than HSE06's, which may itself be too narrow."]}, "run_times": {"this_property": ["Our DFT code, r²SCAN+rVV10 single point with density of states (66 atoms, 5×5×5 k-mesh, 10×10×10 k-mesh for the density of states): 6.8 min on 16 vCPUs (Intel Xeon)."]}}